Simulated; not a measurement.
{"formula": "YH3", "space_group": "P6_3cm", "property": "band gap", "method": {"name": "HSE06, without phonons or spin–orbit coupling, but for the values that name the coupling", "program": "dft"}, "notes": ["The change that spin–orbit coupling makes to the gap is from HSE06 made self-consistent with it."], "structure": {"cell": {"a": 6.331, "c": 6.607}, "sites": [["Y", "6c", 0.3292, 0, 0], ["H", "2a", 0, 0, 0.0651], ["H", "4b", "1/3", "2/3", 0.4545], ["H", "6c", 0.3001, 0, 0.3403], ["H", "6c", 0.3571, 0, 0.6586]], "relaxed_in": "r²SCAN", "starting_structure": "a calculated one from the Materials Project"}, "values": {"band_gap_eV": 0.44, "gap_type": "direct", "valence_top_at": "Γ", "conduction_bottom_at": "Γ", "least_direct_gap_eV": 0.44, "band_gap_with_spin_orbit_eV": 0.44, "least_direct_gap_with_spin_orbit_eV": 0.44}, "measured": ["The measured optical gap is 2.66 eV, at room temperature, by optical transmission, on an epitaxial film, taken here to be of the form with space group P6_3cm (van Gogh et al., Physical Review B, 2001).", "A measured optical gap includes the effect of vibrations, which usually narrow it, by as much as 1 eV in the widest gaps. The exciton's binding lowers it too, and only some calculations include that. It can lie above a calculated one where the gap is indirect or forbidden, or where it is read from a Tauc plot, which depends on the kind of transition that is assumed."], "ground_state": {"method": "r²SCAN", "program": "dft", "energy_above_hull_meV_per_atom": 0, "band_gap_eV": 0.14, "magnetic_order": "none"}, "notes_on_the_results": {"on_the_method": {"known_error": "In our tests on 27 semiconductors to which it gave under 1 eV, HSE06 missed the measured gap by 0.2 eV on average."}}, "run_times": {"this_property": ["HSE06 single point, 2 runs (24 atoms): 22 s (4×4×4 k-mesh) and 27 s (100 k-points) on 16 vCPUs (AMD EPYC).", "HSE06 single point with band energies, 2 runs (24 atoms, bands at 3 k-points): 39 s (4×4×4 k-mesh) and 53 s (100 k-points) on 16 vCPUs (AMD EPYC).", "r²SCAN+SOC single point with band energies (24 atoms, 4×4×4 k-mesh, with a search for the band edges over many further k-points): 10 s on 16 vCPUs (AMD EPYC).", "HSE06+SOC single point (24 atoms, 4×4×4 k-mesh): 2.0 min on 16 vCPUs (AMD EPYC).", "HSE06+SOC single point with band energies (24 atoms, 4×4×4 k-mesh, bands at 3 k-points): 5.5 min on 16 vCPUs (AMD EPYC).", "Together these used 2.7 vCPU-hours."]}}